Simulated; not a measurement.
{"formula": "PtS2", "space_group": "R-3m", "property": "refractive index and optical absorption", "method": {"name": "r²SCAN+rVV10 by independent particles, moved to HSE06's gap, without excitons, local fields, phonons or spin–orbit coupling", "program": "dft", "known_error": "In our tests on 54 crystals with direct gaps over 1.2 eV, it missed the refractive index measured below the gap by 3% on average, while Abbe numbers were about a quarter too high, and absorption near the edge was often only half the measured."}, "notes": ["Local fields would lower the index and the absorption most for light polarised perpendicular to its layers. In our tests on four layered semiconductors, that index less the one within the layers was 0.2 to 0.6 too high, so a large birefringence may be half the real one, and a small one many times too small or of the wrong sign. If p, d or f levels of Pt form a band edge, spin–orbit coupling mixes them, which can brighten a weak or forbidden transition, though not one that parity forbids, and can shrink the spread between polarisations.", "The onsets share the error of HSE06's gap. In our tests on nine compounds of Pd, Pt or Ir without moments, none an oxide, fluoride or chloride, HSE06 missed the measured gap by 0.3 eV on average, either way.", "Coordinates of k are in the reciprocal axes of the conventional cell."], "caution": "Some of these results are doubtful; see the notes after them.", "values": {"refractive_index_at_long_wavelengths": 3.52, "electronic_permittivity": 12.5, "refractive_index_at_589_nm": 4.74, "refractive_index_at_589_nm_by_polarisation": {"across c": 5.06, "along c": 4.09}, "birefringence_at_long_wavelengths": 0.585, "birefringence_at_589_nm": 0.974, "abbe_number": null, "onset_of_direct_absorption_at_1_per_μm_eV": 1.82, "onset_above_band_gap_eV": 0.33, "onset_of_direct_absorption_at_10_per_μm_eV": 2.17, "direct_absorption_at_589_nm_per_μm": 7.1, "efficiency_of_an_ideal_solar_cell_0.5_μm_thick_by_direct_absorption_percent": 20.4}, "structure": {"cell": {"a": 3.54, "c": 31.952}, "sites": [["Pt", "6c", 0, 0, 0.0805], ["S", "6c", 0, 0, 0.214], ["S", "6c", 0, 0, 0.3754]], "relaxed_in": "r²SCAN+rVV10", "starting_structure": "a calculated one from the Open Quantum Materials Database"}, "ground_state": {"method": "r²SCAN+rVV10", "program": "dft", "energy_above_hull_meV_per_atom": 0, "magnetic_order": "none"}, "notes_on_the_results": {"notes": ["Every transition is moved up by 0.62 eV, which makes the least direct gap 1.82 eV, as in HSE06. The band gap in HSE06 is 1.50 eV, and without phonons nothing is absorbed between the two.", "The transition across r²SCAN+rVV10's least direct gap, at a point near k = (0, 0.25, 1.33), is weak: its Kane energy 2|p|²/m is 0.97 eV, as a mean over polarisations (0.12 across c and 2.7 along c). The first transition at that point whose mean Kane energy is 1 eV or more lies 1.10 eV higher.", "Some polarisation reaches 1 per μm at 1.82 eV, and at 2.01 eV all of them do, a spread of 0.19 eV. By axis, it is first reached at 2.01 eV across c and 1.82 eV along c.", "Up to 9 eV, the mean ε₂, smoothed, has peaks of 18 at 3.0 eV, 6.5 at 7.0 eV and 7.7 at 7.8 eV.", "Light of 589 nm lies above the direct gap, so the index there is the real part of a complex one, which we haven't tested and which can change fast with the wavelength. The mean index doesn't rise from 656 nm to 486, where it is 4.42 and 4.37, so it has no Abbe number.", "The mean indices, the absorption, its onsets and the efficiency are from n and k averaged over the three principal polarisations, whose permittivities are the eigenvalues of the complex tensor. The electronic permittivity is the mean of those eigenvalues in the static limit, and so needn't be the mean index squared. At 589 nm the three polarisations have indices of 4.09, 5.06 and 5.06, and coefficients 4πk/λ of 17, 2.1 and 2.1 per μm. Where the polarisations differ much, a real film or powder can be far from their mean, depending on its grains' size and orientation.", "Sunlight (AM1.5G) offers 29.1 mA/cm² above the band gap of 1.50 eV, of which a film 500 nm thick on a mirror, with no reflection at its front, absorbs 18.7 by direct transitions. With only the radiative loss of a perfect absorber with that gap, a film's efficiency would be 20.4%. With so indirect a gap a real film also absorbs with a phonon's help, as silicon does, and could be far more efficient.", "Spin–orbit coupling, which is left out, widens the least direct gap by 0.06 eV, and may move the onsets by as much.", "The remaining notes are on the crystal's structure and ground state.", "At its size, the gap in r²SCAN+rVV10 is typically 20 to 40% too narrow, by our tests, and can be under half the real one."]}, "run_times": {"this_property": ["HSE06 single point with band energies (6 atoms, 128 k-points, bands at 4 k-points): 17 s on 16 vCPUs (AMD EPYC).", "r²SCAN+rVV10 single point with independent-particle optics, 2 runs (6 atoms, 169 k-points): 11 s (1 k-point for the optics, 20 empty bands) and 89 s (34 empty bands) on 4 vCPUs (AMD EPYC).", "Together these used 11 vCPU-minutes."]}}